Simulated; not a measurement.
{"material": "amorphous Y₀.₇Hf₀.₃O₁.₄₁N₀.₁₆ on 4H-SiC", "family": "amorphous insulators on GaN and silicon carbide", "design": {"channel": "4H-SiC", "host": "Y", "guest": "Hf", "share": 0.3, "nitrogen": 0.1}, "what": "one periodic stack of amorphous Y₀.₇Hf₀.₃O₁.₄₁N₀.₁₆ and 4H-SiC(0001), with two interfaces", "formula": "Hf11Y25C120H24N7O61Si120", "method": "Quenched from the melt with the learned potential PET-MAD, and partly relaxed in r²SCAN with the channel's inner planes held. The barriers use this stack's line-up, HSE06 edges for the channel, and dielectric-dependent PBE0 edges for the vibrating glass. The channel is two mirrored halves, whose backs are capped with hydrogen and face each other across a gap.", "check_against_measurements": {"summary": "Barriers for holes were compared with 18 photoemission values from three groups, mostly of simple oxides on GaN. A change of insulator within one group's values was 0.63 eV off, against 1.03 eV for predicting no change, but among the metal oxides alone it was hardly better than predicting no change. Barriers for electrons failed the same check (1.6 eV off, no better than no change), and oxynitrides, the interface's own dipole and the other properties are unchecked.", "properties": {"barrier for holes": {"bar": "missed, with an error in a change of 0.63 eV, where 0.5 was allowed and predicting no change gives 1.03", "least_change_taken_as_resolved": "0.65 eV"}}, "failed": {"barrier for electrons": "an error in a change of 1.63 eV, against a bar of 0.50 and 1.60 for predicting no change"}}, "known_limit": "Against 12 measured cases on GaN and SiC, ten of this method's conduction edges were within about 0.8 eV, as often high as low. MgO's was about 3 eV too low, and that of an oxide of Al and Ti 1.5 eV too high. So a change in the barrier for electrons between insulators was no better than predicting none.", "caveats": ["By our own rule, a cell is partly crystallised if its cations' strongest Bragg peak is over half a perfect crystal's. Glassy ones have 0.15 to 0.4 of it, and some lie between.", "The hybrid's gaps of these glasses can miss those of real films by about 2 eV either way. Silica's is 9.9 eV against a measured 8.9 (Afanas'ev and Stesmans, 2000), and MgO's barriers on GaN are 2.3 eV for holes and 0.1 for electrons, against a measured 1.2 and 2.8 (Supardan and colleagues, 2019)."], "quench_ps": 13.8, "partly_crystallised": false, "strongest_bragg_peak_of_the_cations": 0.471, "barriers_ev": {"electrons": 0.474, "holes": 1.414}, "r2scan_gap_at_one_k_point_ev": 1.255, "largest_force_left_ev_angstrom": 0.109, "structure_from_learned_potential": {"lattice_angstrom": [[9.228, 5.328, 0.0], [-9.228, 5.328, 0.0], [0.0, 0.0, 44.785]], "sites_fractional": [["Si", 0.9989, 0.5006, 0.6142], ["Si", 0.1639, 0.8359, 0.613], ["Si", 0.9997, 0.011, 0.6111], ["Si", 0.1744, 0.343, 0.6117], ["Si", 0.3333, 0.6703, 0.6126], ["Si", 0.3327, 0.1711, 0.6128], ["Si", 0.5049, 0.5106, 0.6132], ["Si", 0.6689, 0.8413, 0.6125], ["Si", 0.4999, 0.0037, 0.6127], ["Si", 0.6677, 0.335, 0.6125], ["Si", 0.8339, 0.6726, 0.6112], ["Si", 0.8303, 0.1694, 0.6126], ["C", 0.1651, 0.6694, 0.5992], ["C", 0.3322, 0.003, 0.5993], ["C", 0.1702, 0.1737, 0.5978], ["C", 0.3379, 0.5076, 0.5977], ["C", 0.4992, 0.8375, 0.5986], ["C", 0.5009, 0.3379, 0.5994], ["C", 0.6684, 0.6733, 0.5977], ["C", 0.8331, 0.0064, 0.5974], ["C", 0.6653, 0.169, 0.598], ["C", 0.8336, 0.5024, 0.5987], ["C", 0.0016, 0.8411, 0.5983], ["C", 0.0012, 0.3356, 0.5991], ["Si", 0.1661, 0.667, 0.5564], ["Si", 0.333, 0.0003, 0.5562], ["Si", 0.1675, 0.168, 0.5556], ["Si", 0.3344, 0.5015, 0.5557], ["Si", 0.4997, 0.8339, 0.5561], ["Si", 0.5001, 0.3342, 0.5563], ["Si", 0.6666, 0.6676, 0.5558], ["Si", 0.8331, 0.001, 0.5556], ["Si", 0.6664, 0.1669, 0.5558], ["Si", 0.8332, 0.5, 0.5562], ["Si", 0.0004, 0.8347, 0.5558], ["Si", 0.0001, 0.3336, 0.5563], ["C", 0.1667, 0.5, 0.5418], ["C", 0.3333, 0.8333, 0.5418], ["C", 0.1667, 1.0, 0.5418], ["C", 0.3333, 0.3333, 0.5418], ["C", 0.5, 0.6667, 0.5418], ["C", 0.5, 0.1667, 0.5418], ["C", 0.6667, 0.5, 0.5418], ["C", 0.8333, 0.8333, 0.5418], ["C", 0.6667, 1.0, 0.5418], ["C", 0.8333, 0.3333, 0.5418], ["C", 0.0, 0.6667, 0.5418], ["C", 0.0, 0.1667, 0.5418], ["Si", 0.1667, 0.5, 0.4995], ["Si", 0.3333, 0.8333, 0.4995], ["Si", 0.1667, 1.0, 0.4995], ["Si", 0.3333, 0.3333, 0.4995], ["Si", 0.5, 0.6667, 0.4995], ["Si", 0.5, 0.1667, 0.4995], ["Si", 0.6667, 0.5, 0.4995], ["Si", 0.8333, 0.8333, 0.4995], ["Si", 0.6667, 1.0, 0.4995], ["Si", 0.8333, 0.3333, 0.4995], ["Si", 0.0, 0.6667, 0.4995], ["Si", 0.0, 0.1667, 0.4995], ["C", 0.1667, 0.6667, 0.4854], ["C", 0.3333, 0.0, 0.4854], ["C", 0.1667, 0.1667, 0.4854], ["C", 0.3333, 0.5, 0.4854], ["C", 0.5, 0.8333, 0.4854], ["C", 0.5, 0.3333, 0.4854], ["C", 0.6667, 0.6667, 0.4854], ["C", 0.8333, 0.0, 0.4854], ["C", 0.6667, 0.1667, 0.4854], ["C", 0.8333, 0.5, 0.4854], ["C", 0.0, 0.8333, 0.4854], ["C", 0.0, 0.3333, 0.4854], ["Si", 0.1667, 0.6667, 0.4432], ["Si", 0.3333, 0.0, 0.4432], ["Si", 0.1667, 0.1667, 0.4432], ["Si", 0.3333, 0.5, 0.4432], ["Si", 0.5, 0.8333, 0.4432], ["Si", 0.5, 0.3333, 0.4432], ["Si", 0.6667, 0.6667, 0.4432], ["Si", 0.8333, 0.0, 0.4432], ["Si", 0.6667, 0.1667, 0.4432], ["Si", 0.8333, 0.5, 0.4432], ["Si", 0.0, 0.8333, 0.4432], ["Si", 0.0, 0.3333, 0.4432], ["C", 1.0, 0.5, 0.4293], ["C", 0.1667, 0.8333, 0.4293], ["C", 0.0, 0.0, 0.4293], ["C", 0.1667, 0.3333, 0.4293], ["C", 0.3333, 0.6667, 0.4293], ["C", 0.3333, 0.1667, 0.4293], ["C", 0.5, 0.5, 0.4293], ["C", 0.6667, 0.8333, 0.4293], ["C", 0.5, 1.0, 0.4293], ["C", 0.6667, 0.3333, 0.4293], ["C", 0.8333, 0.6667, 0.4293], ["C", 0.8333, 0.1667, 0.4293], ["Si", 1.0, 0.5, 0.387], ["Si", 0.1667, 0.8333, 0.387], ["Si", 0.0, 0.0, 0.387], ["Si", 0.1667, 0.3333, 0.387], ["Si", 0.3333, 0.6667, 0.387], ["Si", 0.3333, 0.1667, 0.387], ["Si", 0.5, 0.5, 0.387], ["Si", 0.6667, 0.8333, 0.387], ["Si", 0.5, 1.0, 0.387], ["Si", 0.6667, 0.3333, 0.387], ["Si", 0.8333, 0.6667, 0.387], ["Si", 0.8333, 0.1667, 0.387], ["C", 0.1667, 0.6667, 0.3729], ["C", 0.3333, 0.0, 0.3729], ["C", 0.1667, 0.1667, 0.3729], ["C", 0.3333, 0.5, 0.3729], ["C", 0.5, 0.8333, 0.3729], ["C", 0.5, 0.3333, 0.3729], ["C", 0.6667, 0.6667, 0.3729], ["C", 0.8333, 0.0, 0.3729], ["C", 0.6667, 0.1667, 0.3729], ["C", 0.8333, 0.5, 0.3729], ["C", 0.0, 0.8333, 0.3729], ["C", 0.0, 0.3333, 0.3729], ["H", 0.1667, 0.6667, 0.349], ["H", 0.3333, 0.0, 0.349], ["H", 0.1667, 0.1667, 0.349], ["H", 0.3333, 0.5, 0.349], ["H", 0.5, 0.8333, 0.349], ["H", 0.5, 0.3333, 0.349], ["H", 0.6667, 0.6667, 0.349], ["H", 0.8333, 0.0, 0.349], ["H", 0.6667, 0.1667, 0.349], ["H", 0.8333, 0.5, 0.349], ["H", 0.0, 0.8333, 0.349], ["H", 0.0, 0.3333, 0.349], ["Si", 0.9977, 0.5014, 0.9993], ["Si", 0.1755, 0.8387, 0.0002], ["Si", 0.0045, 0.9996, 0.0007], ["Si", 0.1638, 0.3328, 0.9994], ["Si", 0.3295, 0.6648, 0.9981], ["Si", 0.3344, 0.1717, 0.9989], ["Si", 0.5017, 0.508, 0.0009], ["Si", 0.6685, 0.8356, 0.0025], ["Si", 0.5063, 0.0062, 0.9996], ["Si", 0.665, 0.3379, 0.9988], ["Si", 0.8347, 0.6707, 0.9996], ["Si", 0.8346, 0.1664, 0.9992], ["C", 0.167, 0.6677, 0.0138], ["C", 0.3391, 0.0063, 0.0139], ["C", 0.1674, 0.1687, 0.0143], ["C", 0.3313, 0.5011, 0.0137], ["C", 0.4979, 0.8332, 0.0133], ["C", 0.5004, 0.3385, 0.0139], ["C", 0.6696, 0.6699, 0.0152], ["C", 0.8366, 0.0019, 0.0143], ["C", 0.6705, 0.1719, 0.0137], ["C", 0.8321, 0.5028, 0.0135], ["C", 0.004, 0.8334, 0.0142], ["C", 0.9988, 0.3344, 0.0138], ["Si", 0.1668, 0.6666, 0.0558], ["Si", 0.3345, 0.0014, 0.0559], ["Si", 0.167, 0.1672, 0.0561], ["Si", 0.3324, 0.5, 0.0559], ["Si", 0.4993, 0.833, 0.0559], ["Si", 0.5, 0.334, 0.0559], ["Si", 0.6674, 0.6672, 0.0568], ["Si", 0.8338, 0.0004, 0.0564], ["Si", 0.6675, 0.168, 0.0558], ["Si", 0.833, 0.5004, 0.0557], ["Si", 0.0008, 0.833, 0.0561], ["Si", 0.9996, 0.3334, 0.0558], ["C", 0.1667, 0.5, 0.0702], ["C", 0.3333, 0.8333, 0.0702], ["C", 0.1667, 1.0, 0.0702], ["C", 0.3333, 0.3333, 0.0702], ["C", 0.5, 0.6667, 0.0702], ["C", 0.5, 0.1667, 0.0702], ["C", 0.6667, 0.5, 0.0702], ["C", 0.8333, 0.8333, 0.0702], ["C", 0.6667, 1.0, 0.0702], ["C", 0.8333, 0.3333, 0.0702], ["C", 0.0, 0.6667, 0.0702], ["C", 0.0, 0.1667, 0.0702], ["Si", 0.1667, 0.5, 0.1124], ["Si", 0.3333, 0.8333, 0.1124], ["Si", 0.1667, 1.0, 0.1124], ["Si", 0.3333, 0.3333, 0.1124], ["Si", 0.5, 0.6667, 0.1124], ["Si", 0.5, 0.1667, 0.1124], ["Si", 0.6667, 0.5, 0.1124], ["Si", 0.8333, 0.8333, 0.1124], ["Si", 0.6667, 1.0, 0.1124], ["Si", 0.8333, 0.3333, 0.1124], ["Si", 0.0, 0.6667, 0.1124], ["Si", 0.0, 0.1667, 0.1124], ["C", 0.1667, 0.6667, 0.1265], ["C", 0.3333, 0.0, 0.1265], ["C", 0.1667, 0.1667, 0.1265], ["C", 0.3333, 0.5, 0.1265], ["C", 0.5, 0.8333, 0.1265], ["C", 0.5, 0.3333, 0.1265], ["C", 0.6667, 0.6667, 0.1265], ["C", 0.8333, 0.0, 0.1265], ["C", 0.6667, 0.1667, 0.1265], ["C", 0.8333, 0.5, 0.1265], ["C", 0.0, 0.8333, 0.1265], ["C", 0.0, 0.3333, 0.1265], ["Si", 0.1667, 0.6667, 0.1687], ["Si", 0.3333, 0.0, 0.1687], ["Si", 0.1667, 0.1667, 0.1687], ["Si", 0.3333, 0.5, 0.1687], ["Si", 0.5, 0.8333, 0.1687], ["Si", 0.5, 0.3333, 0.1687], ["Si", 0.6667, 0.6667, 0.1687], ["Si", 0.8333, 0.0, 0.1687], ["Si", 0.6667, 0.1667, 0.1687], ["Si", 0.8333, 0.5, 0.1687], ["Si", 0.0, 0.8333, 0.1687], ["Si", 0.0, 0.3333, 0.1687], ["C", 1.0, 0.5, 0.1826], ["C", 0.1667, 0.8333, 0.1826], ["C", 0.0, 0.0, 0.1826], ["C", 0.1667, 0.3333, 0.1826], ["C", 0.3333, 0.6667, 0.1826], ["C", 0.3333, 0.1667, 0.1826], ["C", 0.5, 0.5, 0.1826], ["C", 0.6667, 0.8333, 0.1826], ["C", 0.5, 1.0, 0.1826], ["C", 0.6667, 0.3333, 0.1826], ["C", 0.8333, 0.6667, 0.1826], ["C", 0.8333, 0.1667, 0.1826], ["Si", 1.0, 0.5, 0.2249], ["Si", 0.1667, 0.8333, 0.2249], ["Si", 0.0, 0.0, 0.2249], ["Si", 0.1667, 0.3333, 0.2249], ["Si", 0.3333, 0.6667, 0.2249], ["Si", 0.3333, 0.1667, 0.2249], ["Si", 0.5, 0.5, 0.2249], ["Si", 0.6667, 0.8333, 0.2249], ["Si", 0.5, 1.0, 0.2249], ["Si", 0.6667, 0.3333, 0.2249], ["Si", 0.8333, 0.6667, 0.2249], ["Si", 0.8333, 0.1667, 0.2249], ["C", 0.1667, 0.6667, 0.239], ["C", 0.3333, 0.0, 0.239], ["C", 0.1667, 0.1667, 0.239], ["C", 0.3333, 0.5, 0.239], ["C", 0.5, 0.8333, 0.239], ["C", 0.5, 0.3333, 0.239], ["C", 0.6667, 0.6667, 0.239], ["C", 0.8333, 0.0, 0.239], ["C", 0.6667, 0.1667, 0.239], ["C", 0.8333, 0.5, 0.239], ["C", 0.0, 0.8333, 0.239], ["C", 0.0, 0.3333, 0.239], ["H", 0.1667, 0.6667, 0.2629], ["H", 0.3333, 0.0, 0.2629], ["H", 0.1667, 0.1667, 0.2629], ["H", 0.3333, 0.5, 0.2629], ["H", 0.5, 0.8333, 0.2629], ["H", 0.5, 0.3333, 0.2629], ["H", 0.6667, 0.6667, 0.2629], ["H", 0.8333, 0.0, 0.2629], ["H", 0.6667, 0.1667, 0.2629], ["H", 0.8333, 0.5, 0.2629], ["H", 0.0, 0.8333, 0.2629], ["H", 0.0, 0.3333, 0.2629], ["Y", 0.9146, 0.7166, 0.8041], ["O", 0.7412, 0.7582, 0.7822], ["N", 0.9187, 0.9108, 0.9077], ["Y", 0.0012, 0.1369, 0.931], ["Y", 0.3408, 0.8315, 0.6819], ["Y", 0.7048, 0.7208, 0.6796], ["Y", 0.2373, 0.1356, 0.8115], ["O", 0.0081, 0.0397, 0.6474], ["O", 0.28, 0.9855, 0.8443], ["O", 0.8335, 0.2216, 0.7082], ["O", 0.692, 0.3152, 0.8841], ["O", 0.344, 0.8485, 0.7613], ["O", 0.9442, 0.7435, 0.8551], ["O", 0.0907, 0.4599, 0.8543], ["O", 0.6704, 0.0757, 0.7688], ["O", 0.1465, 0.7003, 0.909], ["Y", 0.9543, 0.627, 0.682], ["Hf", 0.4697, 0.1325, 0.867], ["O", 0.9933, 0.5005, 0.9633], ["O", 0.3184, 0.661, 0.9615], ["O", 0.0317, 0.7711, 0.761], ["Y", 0.0181, 0.8023, 0.9345], ["O", 0.5128, 0.5366, 0.9649], ["Hf", 0.0875, 0.4398, 0.8085], ["O", 0.3618, 0.7847, 0.8542], ["Hf", 0.5389, 0.6124, 0.7963], ["Y", 0.0139, 0.2397, 0.6785], ["O", 0.1159, 0.6494, 0.8066], ["Hf", 0.652, 0.1505, 0.6813], ["O", 0.993, 0.4941, 0.6504], ["Y", 0.0229, 0.9737, 0.7436], ["O", 0.3962, 0.6077, 0.7662], ["O", 0.2301, 0.1404, 0.7608], ["O", 0.4477, 0.3067, 0.8563], ["Y", 0.6554, 0.2826, 0.8019], ["O", 0.9395, 0.1154, 0.7609], ["Y", 0.2717, 0.3675, 0.7463], ["O", 0.5303, 0.9805, 0.7101], ["O", 0.7505, 0.5007, 0.8203], ["Y", 0.4132, 0.9207, 0.8116], ["O", 0.2311, 0.3684, 0.8094], ["O", 0.5531, 0.8229, 0.9104], ["Hf", 0.9687, 0.9559, 0.8625], ["O", 0.255, 0.9686, 0.7063], ["Y", 0.4038, 0.0767, 0.7414], ["Y", 0.7976, 0.9959, 0.8016], ["Hf", 0.5013, 0.3427, 0.674], ["O", 0.147, 0.6729, 0.7111], ["O", 0.5228, 0.4375, 0.7746], ["Y", 0.6764, 0.7395, 0.9338], ["O", 0.6774, 0.8543, 0.6482], ["O", 0.6553, 0.337, 0.9625], ["O", 0.3283, 0.1709, 0.6508], ["O", 0.43, 0.1233, 0.792], ["Y", 0.6914, 0.2062, 0.932], ["O", 0.4641, 0.069, 0.9087], ["O", 0.6031, 0.55, 0.9071], ["O", 0.0037, 0.9596, 0.8108], ["O", 0.4993, 0.0077, 0.65], ["Y", 0.2873, 0.3925, 0.8605], ["O", 0.952, 0.8473, 0.6986], ["Y", 0.5743, 0.8206, 0.8612], ["N", 0.5633, 0.2444, 0.7084], ["Y", 0.674, 0.5032, 0.8652], ["Y", 0.1266, 0.4865, 0.9297], ["O", 0.6582, 0.3167, 0.6499], ["O", 0.1952, 0.8505, 0.964], ["O", 0.5594, 0.8252, 0.8059], ["Y", 0.5312, 0.833, 0.7457], ["Hf", 0.1444, 0.6739, 0.7545], ["O", 0.2539, 0.3849, 0.9081], ["O", 0.1594, 0.8387, 0.6508], ["O", 0.1376, 0.1576, 0.8597], ["Hf", 0.3479, 0.5204, 0.6806], ["Hf", 0.8561, 0.2473, 0.7517], ["O", 0.7613, 0.373, 0.7592], ["O", 0.3295, 0.6664, 0.6496], ["O", 0.8333, 0.1512, 0.9628], ["O", 0.8838, 0.2756, 0.8097], ["O", 0.5258, 0.5953, 0.8428], ["Y", 0.4236, 0.367, 0.9331], ["O", 0.1755, 0.4179, 0.7073], ["O", 0.8392, 0.6808, 0.6473], ["O", 0.1939, 0.3601, 0.6483], ["Y", 0.8355, 0.2276, 0.8611], ["O", 0.008, 0.9912, 0.9647], ["N", 0.7435, 0.5567, 0.7038], ["Y", 0.3777, 0.8539, 0.9304], ["O", 0.9172, 0.2693, 0.909], ["O", 0.3338, 0.1859, 0.9631], ["Hf", 0.625, 0.4263, 0.7345], ["O", 0.1057, 0.1316, 0.7054], ["O", 0.154, 0.3294, 0.963], ["Hf", 0.1296, 0.9992, 0.6772], ["O", 0.8158, 0.1694, 0.6495], ["N", 0.6007, 0.1011, 0.8397], ["O", 0.0608, 0.447, 0.7626], ["N", 0.5104, 0.5184, 0.6517], ["O", 0.5231, 0.0107, 0.9636], ["N", 0.4308, 0.4123, 0.7098], ["Y", 0.1385, 0.7028, 0.8595], ["O", 0.8313, 0.6843, 0.9631], ["O", 0.481, 0.7097, 0.7027], ["N", 0.8089, 0.9985, 0.8524]]}, "structure_after_r2scan": {"lattice_angstrom": [[9.228, 5.328, 0.0], [-9.228, 5.328, 0.0], [0.0, 0.0, 44.785]], "sites_fractional": [["Si", 0.0, 0.497, 0.6136], ["Si", 0.166, 0.8307, 0.6126], ["Si", 0.0009, 0.0045, 0.6112], ["Si", 0.1739, 0.3378, 0.6113], ["Si", 0.3343, 0.6643, 0.6123], ["Si", 0.3329, 0.1653, 0.6119], ["Si", 0.5054, 0.5041, 0.6129], ["Si", 0.6702, 0.8359, 0.6128], ["Si", 0.5012, 0.9985, 0.6123], ["Si", 0.6696, 0.3296, 0.6119], ["Si", 0.835, 0.6666, 0.6112], ["Si", 0.833, 0.1657, 0.6121], ["C", 0.1669, 0.6653, 0.5989], ["C", 0.3336, 0.9987, 0.5989], ["C", 0.1698, 0.1687, 0.5977], ["C", 0.3382, 0.5022, 0.5975], ["C", 0.5005, 0.8327, 0.5986], ["C", 0.5018, 0.3326, 0.5991], ["C", 0.6695, 0.6686, 0.5978], ["C", 0.8346, 0.0016, 0.5977], ["C", 0.6668, 0.1641, 0.5977], ["C", 0.8342, 0.498, 0.5983], ["C", 0.0026, 0.8358, 0.5984], ["C", 0.0022, 0.3324, 0.5987], ["Si", 0.1665, 0.6663, 0.5563], ["Si", 0.3332, 0.9995, 0.5561], ["Si", 0.1673, 0.1671, 0.5556], ["Si", 0.3345, 0.5007, 0.5557], ["Si", 0.5, 0.833, 0.5562], ["Si", 0.5003, 0.3333, 0.5562], ["Si", 0.6667, 0.6669, 0.5559], ["Si", 0.8334, 0.0002, 0.5558], ["Si", 0.6666, 0.1659, 0.5557], ["Si", 0.8333, 0.4992, 0.556], ["Si", 0.0005, 0.8339, 0.5559], ["Si", 0.0002, 0.3331, 0.5562], ["C", 0.1667, 0.5, 0.5418], ["C", 0.3333, 0.8333, 0.5418], ["C", 0.1667, 1.0, 0.5418], ["C", 0.3333, 0.3333, 0.5418], ["C", 0.5, 0.6667, 0.5418], ["C", 0.5, 0.1667, 0.5418], ["C", 0.6667, 0.5, 0.5418], ["C", 0.8333, 0.8333, 0.5418], ["C", 0.6667, 1.0, 0.5418], ["C", 0.8333, 0.3333, 0.5418], ["C", 0.0, 0.6667, 0.5418], ["C", 0.0, 0.1667, 0.5418], ["Si", 0.1667, 0.5, 0.4995], ["Si", 0.3333, 0.8333, 0.4995], ["Si", 0.1667, 1.0, 0.4995], ["Si", 0.3333, 0.3333, 0.4995], ["Si", 0.5, 0.6667, 0.4995], ["Si", 0.5, 0.1667, 0.4995], ["Si", 0.6667, 0.5, 0.4995], ["Si", 0.8333, 0.8333, 0.4995], ["Si", 0.6667, 1.0, 0.4995], ["Si", 0.8333, 0.3333, 0.4995], ["Si", 0.0, 0.6667, 0.4995], ["Si", 0.0, 0.1667, 0.4995], ["C", 0.1667, 0.6667, 0.4854], ["C", 0.3333, 0.0, 0.4854], ["C", 0.1667, 0.1667, 0.4854], ["C", 0.3333, 0.5, 0.4854], ["C", 0.5, 0.8333, 0.4854], ["C", 0.5, 0.3333, 0.4854], ["C", 0.6667, 0.6667, 0.4854], ["C", 0.8333, 0.0, 0.4854], ["C", 0.6667, 0.1667, 0.4854], ["C", 0.8333, 0.5, 0.4854], ["C", 0.0, 0.8333, 0.4854], ["C", 0.0, 0.3333, 0.4854], ["Si", 0.1667, 0.6667, 0.4432], ["Si", 0.3333, 0.0, 0.4432], ["Si", 0.1667, 0.1667, 0.4432], ["Si", 0.3333, 0.5, 0.4432], ["Si", 0.5, 0.8333, 0.4432], ["Si", 0.5, 0.3333, 0.4432], ["Si", 0.6667, 0.6667, 0.4432], ["Si", 0.8333, 0.0, 0.4432], ["Si", 0.6667, 0.1667, 0.4432], ["Si", 0.8333, 0.5, 0.4432], ["Si", 0.0, 0.8333, 0.4432], ["Si", 0.0, 0.3333, 0.4432], ["C", 1.0, 0.5, 0.4293], ["C", 0.1667, 0.8333, 0.4293], ["C", 0.0, 0.0, 0.4293], ["C", 0.1667, 0.3333, 0.4293], ["C", 0.3333, 0.6667, 0.4293], ["C", 0.3333, 0.1667, 0.4293], ["C", 0.5, 0.5, 0.4293], ["C", 0.6667, 0.8333, 0.4293], ["C", 0.5, 1.0, 0.4293], ["C", 0.6667, 0.3333, 0.4293], ["C", 0.8333, 0.6667, 0.4293], ["C", 0.8333, 0.1667, 0.4293], ["Si", 1.0, 0.5, 0.387], ["Si", 0.1667, 0.8333, 0.387], ["Si", 0.0, 0.0, 0.387], ["Si", 0.1667, 0.3333, 0.387], ["Si", 0.3333, 0.6667, 0.387], ["Si", 0.3333, 0.1667, 0.387], ["Si", 0.5, 0.5, 0.387], ["Si", 0.6667, 0.8333, 0.387], ["Si", 0.5, 1.0, 0.387], ["Si", 0.6667, 0.3333, 0.387], ["Si", 0.8333, 0.6667, 0.387], ["Si", 0.8333, 0.1667, 0.387], ["C", 0.1667, 0.6667, 0.3729], ["C", 0.3333, 0.0, 0.3729], ["C", 0.1667, 0.1667, 0.3729], ["C", 0.3333, 0.5, 0.3729], ["C", 0.5, 0.8333, 0.3729], ["C", 0.5, 0.3333, 0.3729], ["C", 0.6667, 0.6667, 0.3729], ["C", 0.8333, 0.0, 0.3729], ["C", 0.6667, 0.1667, 0.3729], ["C", 0.8333, 0.5, 0.3729], ["C", 0.0, 0.8333, 0.3729], ["C", 0.0, 0.3333, 0.3729], ["H", 0.1667, 0.6667, 0.349], ["H", 0.3333, 0.0, 0.349], ["H", 0.1667, 0.1667, 0.349], ["H", 0.3333, 0.5, 0.349], ["H", 0.5, 0.8333, 0.349], ["H", 0.5, 0.3333, 0.349], ["H", 0.6667, 0.6667, 0.349], ["H", 0.8333, 0.0, 0.349], ["H", 0.6667, 0.1667, 0.349], ["H", 0.8333, 0.5, 0.349], ["H", 0.0, 0.8333, 0.349], ["H", 0.0, 0.3333, 0.349], ["Si", 0.9969, 0.499, 0.9979], ["Si", 0.1705, 0.8349, 0.9987], ["Si", 0.9936, 0.9955, 0.9999], ["Si", 0.1607, 0.3273, 0.9999], ["Si", 0.3254, 0.6578, 0.9986], ["Si", 0.327, 0.1673, 0.9972], ["Si", 0.4992, 0.506, 0.0001], ["Si", 0.6646, 0.8344, 0.009], ["Si", 0.502, 0.0014, 0.9994], ["Si", 0.6607, 0.3318, 0.9982], ["Si", 0.8351, 0.6674, 0.9998], ["Si", 0.8308, 0.1685, 0.9996], ["C", 0.1641, 0.6655, 0.0132], ["C", 0.3348, 0.0031, 0.0124], ["C", 0.1615, 0.1621, 0.0138], ["C", 0.3294, 0.4967, 0.0138], ["C", 0.4938, 0.8291, 0.0135], ["C", 0.4963, 0.3349, 0.0125], ["C", 0.6685, 0.6685, 0.0147], ["C", 0.831, 0.0016, 0.0149], ["C", 0.6645, 0.1681, 0.0139], ["C", 0.8297, 0.4979, 0.0126], ["C", 0.0013, 0.8328, 0.0135], ["C", 0.9979, 0.3341, 0.0137], ["Si", 0.1656, 0.6657, 0.0555], ["Si", 0.3336, 0.0014, 0.0552], ["Si", 0.1662, 0.1656, 0.0558], ["Si", 0.3317, 0.4986, 0.0559], ["Si", 0.4979, 0.8323, 0.0569], ["Si", 0.4986, 0.3328, 0.0553], ["Si", 0.6674, 0.6664, 0.0573], ["Si", 0.8338, 0.0012, 0.0573], ["Si", 0.6662, 0.1678, 0.0558], ["Si", 0.8331, 0.4992, 0.0554], ["Si", 0.0013, 0.8332, 0.0558], ["Si", 0.9995, 0.3342, 0.0557], ["C", 0.1667, 0.5, 0.0702], ["C", 0.3333, 0.8333, 0.0702], ["C", 0.1667, 1.0, 0.0702], ["C", 0.3333, 0.3333, 0.0702], ["C", 0.5, 0.6667, 0.0702], ["C", 0.5, 0.1667, 0.0702], ["C", 0.6667, 0.5, 0.0702], ["C", 0.8333, 0.8333, 0.0702], ["C", 0.6667, 1.0, 0.0702], ["C", 0.8333, 0.3333, 0.0702], ["C", 0.0, 0.6667, 0.0702], ["C", 0.0, 0.1667, 0.0702], ["Si", 0.1667, 0.5, 0.1124], ["Si", 0.3333, 0.8333, 0.1124], ["Si", 0.1667, 1.0, 0.1124], ["Si", 0.3333, 0.3333, 0.1124], ["Si", 0.5, 0.6667, 0.1124], ["Si", 0.5, 0.1667, 0.1124], ["Si", 0.6667, 0.5, 0.1124], ["Si", 0.8333, 0.8333, 0.1124], ["Si", 0.6667, 1.0, 0.1124], ["Si", 0.8333, 0.3333, 0.1124], ["Si", 0.0, 0.6667, 0.1124], ["Si", 0.0, 0.1667, 0.1124], ["C", 0.1667, 0.6667, 0.1265], ["C", 0.3333, 0.0, 0.1265], ["C", 0.1667, 0.1667, 0.1265], ["C", 0.3333, 0.5, 0.1265], ["C", 0.5, 0.8333, 0.1265], ["C", 0.5, 0.3333, 0.1265], ["C", 0.6667, 0.6667, 0.1265], ["C", 0.8333, 0.0, 0.1265], ["C", 0.6667, 0.1667, 0.1265], ["C", 0.8333, 0.5, 0.1265], ["C", 0.0, 0.8333, 0.1265], ["C", 0.0, 0.3333, 0.1265], ["Si", 0.1667, 0.6667, 0.1687], ["Si", 0.3333, 0.0, 0.1687], ["Si", 0.1667, 0.1667, 0.1687], ["Si", 0.3333, 0.5, 0.1687], ["Si", 0.5, 0.8333, 0.1687], ["Si", 0.5, 0.3333, 0.1687], ["Si", 0.6667, 0.6667, 0.1687], ["Si", 0.8333, 0.0, 0.1687], ["Si", 0.6667, 0.1667, 0.1687], ["Si", 0.8333, 0.5, 0.1687], ["Si", 0.0, 0.8333, 0.1687], ["Si", 0.0, 0.3333, 0.1687], ["C", 1.0, 0.5, 0.1826], ["C", 0.1667, 0.8333, 0.1826], ["C", 0.0, 0.0, 0.1826], ["C", 0.1667, 0.3333, 0.1826], ["C", 0.3333, 0.6667, 0.1826], ["C", 0.3333, 0.1667, 0.1826], ["C", 0.5, 0.5, 0.1826], ["C", 0.6667, 0.8333, 0.1826], ["C", 0.5, 1.0, 0.1826], ["C", 0.6667, 0.3333, 0.1826], ["C", 0.8333, 0.6667, 0.1826], ["C", 0.8333, 0.1667, 0.1826], ["Si", 1.0, 0.5, 0.2249], ["Si", 0.1667, 0.8333, 0.2249], ["Si", 0.0, 0.0, 0.2249], ["Si", 0.1667, 0.3333, 0.2249], ["Si", 0.3333, 0.6667, 0.2249], ["Si", 0.3333, 0.1667, 0.2249], ["Si", 0.5, 0.5, 0.2249], ["Si", 0.6667, 0.8333, 0.2249], ["Si", 0.5, 1.0, 0.2249], ["Si", 0.6667, 0.3333, 0.2249], ["Si", 0.8333, 0.6667, 0.2249], ["Si", 0.8333, 0.1667, 0.2249], ["C", 0.1667, 0.6667, 0.239], ["C", 0.3333, 0.0, 0.239], ["C", 0.1667, 0.1667, 0.239], ["C", 0.3333, 0.5, 0.239], ["C", 0.5, 0.8333, 0.239], ["C", 0.5, 0.3333, 0.239], ["C", 0.6667, 0.6667, 0.239], ["C", 0.8333, 0.0, 0.239], ["C", 0.6667, 0.1667, 0.239], ["C", 0.8333, 0.5, 0.239], ["C", 0.0, 0.8333, 0.239], ["C", 0.0, 0.3333, 0.239], ["H", 0.1667, 0.6667, 0.2629], ["H", 0.3333, 0.0, 0.2629], ["H", 0.1667, 0.1667, 0.2629], ["H", 0.3333, 0.5, 0.2629], ["H", 0.5, 0.8333, 0.2629], ["H", 0.5, 0.3333, 0.2629], ["H", 0.6667, 0.6667, 0.2629], ["H", 0.8333, 0.0, 0.2629], ["H", 0.6667, 0.1667, 0.2629], ["H", 0.8333, 0.5, 0.2629], ["H", 0.0, 0.8333, 0.2629], ["H", 0.0, 0.3333, 0.2629], ["Y", 0.9186, 0.6732, 0.8023], ["O", 0.7407, 0.7105, 0.7841], ["N", 0.9674, 0.8766, 0.9074], ["Y", 0.0914, 0.1211, 0.9281], ["Y", 0.3477, 0.8177, 0.6818], ["Y", 0.7074, 0.706, 0.6793], ["Y", 0.2557, 0.1066, 0.8109], ["O", 0.0132, 0.0272, 0.6479], ["O", 0.2919, 0.9503, 0.8447], ["O", 0.835, 0.1885, 0.7083], ["O", 0.7064, 0.2837, 0.8853], ["O", 0.3501, 0.8227, 0.7609], ["O", 0.951, 0.698, 0.8535], ["O", 0.101, 0.4185, 0.8537], ["O", 0.6784, 0.037, 0.7698], ["O", 0.1623, 0.6549, 0.9075], ["Y", 0.9624, 0.6202, 0.6826], ["Hf", 0.4812, 0.0989, 0.867], ["O", 0.9979, 0.5039, 0.9609], ["O", 0.3188, 0.6476, 0.9622], ["O", 0.0362, 0.7234, 0.7595], ["Y", 0.012, 0.7096, 0.9327], ["O", 0.5224, 0.5404, 0.9644], ["Hf", 0.0987, 0.4009, 0.8081], ["O", 0.367, 0.7367, 0.8528], ["Hf", 0.5284, 0.5761, 0.7961], ["Y", 0.0181, 0.2179, 0.6786], ["O", 0.1296, 0.6107, 0.8061], ["Hf", 0.6576, 0.1354, 0.6806], ["O", 0.9951, 0.4922, 0.6497], ["Y", 0.0423, 0.941, 0.7428], ["O", 0.3827, 0.5794, 0.7662], ["O", 0.2464, 0.1114, 0.7608], ["O", 0.4638, 0.2734, 0.854], ["Y", 0.673, 0.2337, 0.8032], ["O", 0.9392, 0.0675, 0.7591], ["Y", 0.2746, 0.3325, 0.7441], ["O", 0.5376, 0.9649, 0.7102], ["O", 0.7661, 0.4536, 0.8197], ["Y", 0.417, 0.8797, 0.8118], ["O", 0.248, 0.338, 0.8093], ["O", 0.5798, 0.8181, 0.9108], ["Hf", 0.9918, 0.9152, 0.8619], ["O", 0.257, 0.9497, 0.7074], ["Y", 0.4185, 0.0548, 0.7417], ["Y", 0.8093, 0.9502, 0.8009], ["Hf", 0.5044, 0.3291, 0.6727], ["O", 0.1597, 0.6517, 0.7106], ["O", 0.5149, 0.4114, 0.7717], ["Y", 0.739, 0.7634, 0.9302], ["O", 0.6793, 0.8438, 0.6486], ["O", 0.6448, 0.3215, 0.9611], ["O", 0.3281, 0.1608, 0.65], ["O", 0.4451, 0.0899, 0.793], ["Y", 0.6846, 0.1765, 0.9327], ["O", 0.4636, 0.039, 0.9086], ["O", 0.6568, 0.5575, 0.9061], ["O", 0.0224, 0.9214, 0.8091], ["O", 0.5008, 0.9985, 0.6497], ["Y", 0.3018, 0.3591, 0.8608], ["O", 0.9605, 0.8346, 0.6976], ["Y", 0.5852, 0.7909, 0.8611], ["N", 0.5641, 0.2261, 0.7062], ["Y", 0.6893, 0.4721, 0.8633], ["Y", 0.1277, 0.4424, 0.93], ["O", 0.6623, 0.307, 0.6491], ["O", 0.1827, 0.8362, 0.9621], ["O", 0.5665, 0.7906, 0.8048], ["Y", 0.5354, 0.808, 0.7455], ["Hf", 0.1587, 0.6355, 0.7538], ["O", 0.2894, 0.357, 0.9093], ["O", 0.166, 0.832, 0.6504], ["O", 0.1522, 0.125, 0.8599], ["Hf", 0.3491, 0.5058, 0.6804], ["Hf", 0.8613, 0.2075, 0.7515], ["O", 0.7501, 0.3213, 0.7582], ["O", 0.3318, 0.6556, 0.6492], ["O", 0.8261, 0.1637, 0.964], ["O", 0.8976, 0.2291, 0.8105], ["O", 0.5313, 0.5584, 0.8425], ["Y", 0.4816, 0.3757, 0.9345], ["O", 0.1771, 0.3967, 0.707], ["O", 0.8412, 0.669, 0.6473], ["O", 0.1921, 0.3502, 0.6479], ["Y", 0.8581, 0.1795, 0.8628], ["O", 0.9656, 0.9835, 0.9643], ["N", 0.7501, 0.5427, 0.7045], ["Y", 0.3876, 0.8253, 0.9298], ["O", 0.9643, 0.226, 0.9079], ["O", 0.3182, 0.1795, 0.9607], ["Hf", 0.6299, 0.4031, 0.7338], ["O", 0.1217, 0.1194, 0.7064], ["O", 0.1513, 0.3156, 0.9638], ["Hf", 0.1418, 0.9901, 0.6768], ["O", 0.8237, 0.1648, 0.649], ["N", 0.6115, 0.0516, 0.8426], ["O", 0.0592, 0.4035, 0.7625], ["N", 0.5118, 0.5069, 0.6514], ["O", 0.5173, 0.9924, 0.9634], ["N", 0.4358, 0.398, 0.7085], ["Y", 0.1452, 0.6567, 0.8581], ["O", 0.8344, 0.6732, 0.9634], ["O", 0.4842, 0.6952, 0.7021], ["N", 0.8256, 0.9485, 0.8522]]}, "definitions": "The barrier for holes is the channel's valence edge less the insulator's, and that for electrons is the insulator's conduction edge less the channel's. By our own rule, the glass's valence edge passes over one filled level for every 20 anions, which in oxides usually puts it 0.2 to 0.7 eV under the highest, and with nitrogen can put it further. Its conduction edge passes over up to as many empty levels that are spread over fewer than ten atoms.", "run_times": ["r²SCAN and HSE06 on the channel's crystal (8 atoms): 8 s on 16 vCPUs (Intel Xeon).", "melt, quench and vibrations of the glass with PET-MAD, 6 runs (103 atoms): 1,022 to 2,383 s each on 4 vCPUs (AMD EPYC, Intel Xeon).", "r²SCAN relaxation of the glass in the DFT code, 6 runs (103 atoms): 270 to 509 s each on 16 vCPUs (AMD EPYC, Intel Xeon).", "levels of the glass in the DFT code, once with HSE06 and twice with dielectric-dependent PBE0, 6 runs (103 atoms): 287 to 366 s each on 16 vCPUs (AMD EPYC).", "melt and quench of the insulator on the channel with PET-MAD, 10 runs (272 atoms): 714 to 2,335 s each on 16 vCPUs (AMD EPYC, Intel Xeon).", "r²SCAN relaxation of the stack in the DFT code, 10 runs (368 atoms): 187 to 953 s each on 16 vCPUs (AMD EPYC, Intel Xeon)."]}